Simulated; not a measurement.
{"formula": "Pb4HgF10", "space_group": "R-3m", "property": "spin–orbit splittings at the band edges", "method": {"name": "r²SCAN with spin–orbit coupling", "program": "dft", "known_error": "In our tests on 11 semiconductors with no atom heavier than tellurium, r²SCAN's split-off energies were typically 5% under the measured ones (in Carrier and Wei, arXiv:cond-mat/0403409), while its gaps are usually too narrow, and its spin splittings have had only one test against measurement (Sakano et al., arXiv:1205.3005)."}, "notes": ["The bands, and so the gap, were made self-consistent with spin–orbit coupling, with no atom moved.", "The crystal has an inversion, which with time reversal keeps every level twofold, so no band's spins are split.", "Coordinates of k are in the reciprocal axes of the conventional cell.", "The remaining notes are on the crystal's structure and ground state.", "Without spin–orbit coupling, the gap in r²SCAN of a halide of Tl or Pb is typically about 10% too narrow."], "values": {"r²SCAN_gap_without_the_coupling_eV": 2.8, "r²SCAN_gap_with_the_coupling_eV": 2.75, "valence_top_at": "near k = (0.28, 0.28, 0)", "conduction_bottom_at": "Γ", "valence_spin_splitting_meV": 0, "valence_spin_splitting_coefficient_α_eV_Å": 0, "conduction_spin_splitting_meV": 0, "conduction_spin_splitting_coefficient_α_eV_Å": 0}, "structure": {"cell": {"a": 4.154, "c": 50.232}, "sites": [["Pb", "6c", 0, 0, 0.2009], ["Pb", "6c", 0, 0, 0.3967], ["Hg", "3a", 0, 0, 0], ["F", "6c", 0, 0, 0.0458], ["F", "6c", 0, 0, 0.15], ["F", "6c", 0, 0, 0.2529], ["F", "6c", 0, 0, 0.3477], ["F", "6c", 0, 0, 0.4487]], "relaxed_in": "r²SCAN", "starting_structure": "a calculated one from the Alexandria database"}, "ground_state": {"method": "r²SCAN", "program": "dft", "energy_above_hull_meV_per_atom": 5, "magnetic_order": "none"}, "notes_on_the_results": {"notes": ["Without the coupling, neither edge is a threefold level that lies clear of the other bands, so no split-off energy is given."]}, "run_times": {"this_property": ["r²SCAN+SOC single point with band energies (15 atoms, 49 k-points, with a search for the band edges over many further k-points): 7 s on 16 vCPUs (Intel Xeon)."]}}